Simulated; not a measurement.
{"formula": "Ti2TeS6", "space_group": "C2/m", "property": "relaxed structure and formation energy", "method": {"name": "r²SCAN+rVV10", "program": "dft", "known_error": "On layered crystals in our tests, it missed measured formation enthalpies by 0.08 eV per atom and volumes by 1.9% on average. Its competing phases and elements may have used any of our builds. Put on one zero, their energies agreed within 0.13 meV per atom in nine of ten, but about one magnetic run in fifty ended in another state."}, "notes": ["The values with spin–orbit coupling rest on a further run, with no atom moved. All the others leave it out.", "The hull is built from a list of measured and predicted phases of these elements, in the same method. Most of those were relaxed by a learned potential and then loosely by DFT, which in a few left the potential's cell as it was.", "In our tests the cohesive energies of 22 transition metals missed by 0.4 eV per atom on average, and a compound carries its elements' errors in proportion.", "A label such as S1 counts that element's sites, in the structure's order.", "The formation energy is relative to ω-Ti (lower in r²SCAN+rVV10 than its usual form), trigonal Te and orthorhombic S₈.", "Our list of phases has no other structure of this formula, so none was compared."], "caution": "Some of these results are doubtful; see the notes after them.", "values": {"formation_energy_eV_per_atom": -0.968, "energy_above_hull_meV_per_atom": 64, "cohesive_energy_eV_per_atom": 4.39, "band_gap_eV": 0.25, "gap_is_direct": false, "least_direct_gap_eV": 0.49, "density_g_per_cm3": 3.55, "volume_Å3_per_atom": 21.63, "magnetic_order": "none", "formation_energy_with_spin_orbit_eV_per_atom": -0.963, "band_gap_with_spin_orbit_eV": 0.24, "least_direct_gap_with_spin_orbit_eV": 0.49, "dimensions_of_bonding": 2, "is_polar": false, "nearest_neighbours_Å": {"Ti–S": 2.39, "Te–S": 2.6}, "neighbours": {"Ti": "6 S at 2.39 to 2.47 Å [TiS₆ octahedron]", "Te": "6 S (2 at 2.60 and 4 at 2.61 Å) [TeS₆ octahedron, angles 84 to 96°]", "S1": "2 Ti at 2.46 Å and 1 Te at 2.60 Å", "S2": "3 Ti (1 at 2.39 and 2 at 2.45 Å)", "S3": "1 Ti at 2.47 Å and 2 Te at 2.61 Å"}, "shortest_distances_of_other_pairs_Å": {"Ti–Ti": 3.39}, "lowest_mixture_of_other_formulas": [{"formula": "TiS3", "space_group": "P2_1/m", "share_of_atoms": 0.889, "formation_energy_eV_per_atom": -1.161, "structure_is_from": "the Materials Project"}, {"formula": "Te", "share_of_atoms": 0.111}], "energy_above_that_mixture_meV_per_atom": 64}, "structure": {"cell": {"a": 15.708, "b": 3.529, "c": 7.232, "beta": 103.86}, "sites": [["Ti", "4i", 0.3272, 0, 0.6569], ["Te", "2a", 0, 0, 0], ["S", "4i", 0.1703, 0, 0.1054], ["S", "4i", 0.1707, 0, 0.576], ["S", "4i", 0.489, 0, 0.7302]], "relaxed_in": "r²SCAN+rVV10", "before_relaxation": {"source": "a calculated one from the Alexandria database", "space_group": "C2/m", "cell": {"a": 16.766, "b": 3.549, "c": 8.01, "beta": 110.45}, "sites": [["Ti", "4i", 0.3263, 0, 0.6569], ["Te", "2a", 0, 0, 0], ["S", "4i", 0.1667, 0, 0.1245], ["S", "4i", 0.1744, 0, 0.5565], ["S", "4i", 0.4839, 0, 0.7494]]}}, "notes_on_the_results": {"notes": ["DFT reaches this structure both by itself and after a learned potential has taken the relaxation's first steps. No distortion of lower symmetry was looked for, except any that an order of spins or orbitals brings, so the crystal may be unstable against one.", "With a gap as narrow as this crystal's, r²SCAN+rVV10 can put the wrong valley lowest, as it does in Ge.", "Through its 6 S, Ti shares edges with 4 Ti and 2 Te. Through its 6 S, Te shares edges with 4 Ti and 2 Te.", "The strongest bonds, judged by their lengths, form layers, and the shortest contact between those is S–S at 3.43 Å.", "No lower state came from starting with parallel or opposed spins.", "The band gap is indirect, from the zone-boundary point k = (0, 0, 0.5) to a point near k = (0.27, 0, 0). The least direct gap lies at the zone-boundary point k = (0, 0, 0.5). Here k is in the reciprocal axes of the conventional cell.", "In r²SCAN+rVV10, a gap as narrow as this crystal's is often half the real one, or less."]}, "run_times": {"relaxation_and_ground_state": ["The learned potential PET-MAD, first guess at the structure, which DFT may not use (9 atoms): 11 s on 4 vCPUs (Intel Xeon).", "r²SCAN+rVV10 single point, 5 runs (9 atoms): from 8 s (80 k-points, light settings) to 17 s (80 k-points, spin-polarised, light settings) on 4 vCPUs (AMD EPYC), summing to 61 s.", "r²SCAN+rVV10 single point, 2 runs (9 atoms, 288 k-points): 6 to 8 s each on 16 vCPUs (AMD EPYC).", "r²SCAN+rVV10 relaxation, 4 runs (9 atoms): from 6 s (60 k-points, 2 steps) to 11 s (225 k-points, 2 steps) on 16 vCPUs (AMD EPYC), summing to 36 s.", "r²SCAN+rVV10 single point with band energies, 2 runs (9 atoms, 135 k-points): 7 s (bands at 46 k-points) and 12 s (bands at 197 k-points) on 16 vCPUs (AMD EPYC).", "r²SCAN+rVV10+SOC single point with band energies (9 atoms, 80 k-points, bands at 13 k-points): 10 s on 16 vCPUs (AMD EPYC).", "Together these used 26 vCPU-minutes."]}}